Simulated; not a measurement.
{"formula": "Pd15InSn4", "space_group": "P4/mmm", "property": "orbital make-up of the electronic states", "method": {"name": "r²SCAN, with Löwdin's projections of the states", "program": "our DFT code", "known_error": "In our tests on 61 crystals, our DFT code and VASP agreed within 0.05 eV on a centre and 1 point on a share nine times in ten, but another choice of orbitals often changes a share by 10 to 60% of itself, and typically moves a centre by 0.1 eV, or by 0.3 for an early metal's d and 0.7 for a metal's p."}, "notes": ["Our DFT code projects the states on free atoms' orbitals, made orthogonal by Löwdin's method, and our own script averages over energy, so counts and shares are approximate.", "A shell's centre is the mean energy of the middle 80% of its filled states, over all its element's atoms, and its marks are the means around their 10% and 90% points. Its count includes its share of the bonds, so a formally empty shell has one too.", "Energies are from the Fermi level, and states are counted down to −12 eV, or −17 for In 5s, In 5p, Sn 5s and Sn 5p. A shell may have gaps between its marks, so its centre is a mean and needn't be a level. Weight in a distant band can pull a mark far out, and the centre too.", "Densities of states are of both spins, and are converged to about 5%, except beside narrow peaks and in dips. Those at the Fermi level are averaged over about 0.1 eV, so beside a steep edge they take in its tail.", "The rest of the states lies in shells that aren't named, such as most elements' outer s, or in no orbital, as between the atoms. Most metals' empty p shells aren't projected on, so their neighbours' counts and shares take in part of that weight.", "These states are calculated without spin–orbit coupling, which would split In 5p and Sn 5p."], "structure": {"cell": {"a": 4.002, "c": 20}, "sites": [["Pd", "1a", 0, 0, 0], ["Pd", "2e", 0, 0.5, 0.5], ["Pd", "2g", 0, 0, 0.201], ["Pd", "2g", 0, 0, 0.4002], ["Pd", "4i", 0, 0.5, 0.1007], ["Pd", "4i", 0, 0.5, 0.3002], ["In", "1c", 0.5, 0.5, 0], ["Sn", "2h", 0.5, 0.5, 0.1988], ["Sn", "2h", 0.5, 0.5, 0.3997]], "relaxed_in": "r²SCAN", "starting_structure": "a calculated one from the Alexandria database"}, "values": {"filled_shells": {"Pd 4d": {"electrons_per_atom": 9.4, "centre_eV": -2.59, "lower_mark_eV": -4.5, "upper_mark_eV": -0.8}, "In 5s": {"electrons_per_atom": 1.1, "centre_eV": -5.81, "lower_mark_eV": -7.5, "upper_mark_eV": -0.6}, "In 5p": {"electrons_per_atom": 1.9, "centre_eV": -3.56, "lower_mark_eV": -5.6, "upper_mark_eV": -1.2}, "Sn 5s": {"electrons_per_atom": 1.4, "centre_eV": -7.46, "lower_mark_eV": -9.4, "upper_mark_eV": -0.7}, "Sn 5p": {"electrons_per_atom": 2.4, "centre_eV": -4.16, "lower_mark_eV": -5.7, "upper_mark_eV": -1.4}}, "states_at_the_fermi_level_per_eV_per_atom": 0.46, "mean_states_per_eV_per_atom_in_ranges_from_the_fermi_level": {"−1.5 to 0 eV": 1.25, "−0.3 to 0 eV": 0.82, "0 to 0.3 eV": 0.21, "0 to 1.5 eV": 0.29}, "shares_at_the_fermi_level_percent": {"Pd 4d": 71, "Sn 5p": 9, "Sn 5s": 5, "In 5s": 2, "In 5p": 2, "the rest": 10}, "states_at_the_fermi_level_per_eV_per_atom_of_its_element": {"Pd 4d": 0.44, "In 5s": 0.19, "In 5p": 0.19, "Sn 5s": 0.12, "Sn 5p": 0.21}}, "ground_state": {"method": "r²SCAN", "program": "our DFT code", "energy_above_hull_meV_per_atom": 8, "magnetic_order": "none"}, "notes_on_the_results": {"notes": ["Within 1.5 eV of the Fermi level the density of states, per eV and atom and averaged over about 0.1 eV, is highest (1.95) at the lower end of that range. Within 1.5 eV of the Fermi level it is lowest (0.078) at +0.45 eV."]}, "run_times": {"this_property": ["Our DFT code, r²SCAN single point with density of states (20 atoms, 243 k-points, 1,024-point k-mesh for the density of states): 1.7 min on 16 vCPUs (Intel Xeon)."]}}